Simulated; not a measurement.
{"formula": "LaFe2Ni3", "space_group": "P6/mmm", "property": "relaxed structure and formation energy", "method": {"name": "r²SCAN", "program": "dft", "known_error": "On magnetic metals in our tests, it missed measured formation enthalpies by 0.08 eV per atom and volumes by 2% on average. Its competing phases and elements may have used any of our builds. Put on one zero, their energies agreed within 0.13 meV per atom in nine of ten, but about one magnetic run in fifty ended in another state."}, "notes": ["A learned potential took the relaxation's first steps, and DFT finished it. No distortion of lower symmetry was looked for, except any that an order of spins or orbitals brings, so the crystal may be unstable against one.", "The hull is built from a list of measured and predicted phases of these elements, in the same method. Most of those were relaxed by a learned potential and then loosely by DFT, which in a few left the potential's cell as it was.", "In our tests the cohesive energies of 22 transition metals missed by 0.4 eV per atom on average, and a compound carries its elements' errors in proportion.", "The states at the Fermi level are averaged over about 0.1 eV.", "Our list of phases has no other structure of this formula, so none was compared.", "r²SCAN puts the magnetic metals Cr, Fe and Co too low in energy beside many of their compounds, so one that has been made can seem unstable, most of all where that element is among its competing phases. In our tests, the formation energies of CoSb, Co₂P, Zr₂Co, HfCo₂, FeGe, FeSi and Cr₃Si lay about 0.1 to 0.2 eV per atom above measured ones, but those of Pt's alloys with Cr or Fe (CrPt₃, FePt, FePt₃ and Fe₃Pt) lay about as far below.", "r²SCAN can give a metal moments that are too large, or that the real one lacks, and can choose the wrong order."], "structure": {"cell": {"a": 5.157, "c": 3.875}, "sites": [["La", "1a", 0, 0, 0], ["Fe", "2c", "1/3", "2/3", 0], ["Ni", "3g", 0.5, 0, 0.5]], "relaxed_in": "r²SCAN", "before_relaxation": {"source": "a calculated one from the Alexandria database", "space_group": "P6/mmm", "cell": {"a": 5.105, "c": 3.958}, "sites": [["La", "1a", 0, 0, 0], ["Fe", "2c", "1/3", "2/3", 0], ["Ni", "3g", 0.5, 0, 0.5]]}}, "values": {"formation_energy_eV_per_atom": -0.132, "energy_above_hull_meV_per_atom": 52, "cohesive_energy_eV_per_atom": 4.67, "band_gap_eV": 0.0, "states_at_fermi_level_per_eV_per_atom": 0.42, "unenhanced_sommerfeld_coefficient_mJ_per_K2_per_mol_of_atoms": 1.0, "density_g_per_cm3": 7.94, "volume_Å3_per_atom": 14.88, "magnetic_order": "ferromagnetic", "kind_of_order_is_decided_in_this_method": true, "net_moment_μB_per_formula_unit": 7.11, "dimensions_of_bonding": 3, "is_polar": false, "nearest_neighbours_Å": {"Fe–Ni": 2.44, "La–Fe": 2.98}, "neighbours": {"La": "6 Fe at 2.98 Å, 12 Ni at 3.23 Å and 2 La at 3.87 Å", "Fe": "6 Ni at 2.44 Å, 3 La at 2.98 Å and 3 Fe at 2.98 Å", "Ni": "4 Fe at 2.44 Å, 4 Ni at 2.58 Å and 4 La at 3.23 Å [icosahedron]"}, "lowest_mixture_of_other_formulas": [{"formula": "Fe8Ni", "space_group": "I4/mmm", "share_of_atoms": 0.375, "formation_energy_eV_per_atom": -0.044, "structure_is_from": "Alexandria"}, {"formula": "La7Ni16", "space_group": "I-42m", "share_of_atoms": 0.338, "formation_energy_eV_per_atom": -0.278, "structure_is_from": "the Materials Project"}, {"formula": "La2Ni7", "space_group": "P6_3/mmc", "share_of_atoms": 0.287, "formation_energy_eV_per_atom": -0.257, "structure_is_from": "the Materials Project"}], "energy_above_that_mixture_meV_per_atom": 52}, "notes_on_the_results": {"notes": ["The formation energy is relative to double hcp La, ferromagnetic bcc Fe and ferromagnetic fcc Ni."]}, "run_times": {"relaxation_and_ground_state": ["The learned potential PET-OMat, first guess at the structure, which DFT may not use (6 atoms): 8 s on 4 vCPUs (Intel Xeon).", "r²SCAN single point, 13 runs: from 5 s (6 atoms, 150 k-points, spin-polarised) to 28 s (12 atoms, 216 k-points, spin-polarised, light settings) on 4 vCPUs (AMD EPYC), summing to 2.6 min.", "r²SCAN single point, 4 runs (spin-polarised): from 7 s (12 atoms, 240 k-points, light settings) to 22 s (12 atoms, 504 k-points) on 16 vCPUs (AMD EPYC), summing to 55 s.", "r²SCAN relaxation, 2 runs (spin-polarised, 6 steps): 16 s (6 atoms, 640 k-points) and 30 s (12 atoms, 210 k-points) on 16 vCPUs.", "r²SCAN single point (12 atoms, 245 k-points, spin-polarised, light settings): 14 s on 4 vCPUs (AMD EPYC).", "r²SCAN single point with band energies (6 atoms, 1,300 k-points, bands at 213 k-points, spin-polarised): 12 s on 16 vCPUs (AMD EPYC).", "Together these used 42 vCPU-minutes."]}}